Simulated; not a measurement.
{"formula": "Ta3V2W3", "space_group": "Immm", "property": "electric field gradients and quadrupole couplings", "method": {"name": "r²SCAN", "program": "dft", "known_error": "In our tests on 74 crystals, none a known magnet or with a U, 83 quadrupole couplings lay typically 10% from the measured ones, but small ones can be far off, and in four salts with nearly degenerate d orbitals Fe's Mössbauer splittings were mostly 1.6 to 3 times too large."}, "notes": ["The gradients are for atoms at rest. Vzz is the tensor's principal value of largest size. A coupling is the size of eQVzz/h, for the isotope's tabulated quadrupole moment Q (Stone, IAEA, INDC(NDS)-0833, 2021). A site's number counts its element's sites in the structure's order.", "Spin–orbit coupling is left out, which can move the gradients at and beside Ta and W. In our tests it moved some heavy elements' by next to nothing, and Bi's in Bi₂Se₃ by over half.", "We haven't compared a gradient at W1 and W2 with measurement, so the known error doesn't cover it.", "The gradients are those of the magnetic state, whose order, uneven filling of the orbitals or slight distortion can give a site a gradient or an asymmetry that the structure's symmetry forbids. Where it makes a site's atoms differ, the largest is given. An NQR line leaves out the hyperfine field of that order, which would split it."], "caution": "Some of these results are doubtful; see the notes after them.", "structure": {"cell": {"a": 3.196, "b": 4.544, "c": 17.685}, "sites": [["Ta", "2a", 0, 0, 0], ["Ta", "4j", 0.5, 0, 0.3715], ["V", "4i", 0, 0, 0.2462], ["W", "2c", 0.5, 0.5, 0], ["W", "4j", 0.5, 0, 0.1319]], "relaxed_in": "r²SCAN", "starting_structure": "a calculated one from the Alexandria database"}, "values": {"sites": {"Ta1": {"Vzz_1e21_V_per_m2": 2.67, "asymmetry": 0.19, "isotope": "181Ta", "quadrupole_coupling_size_MHz": 205, "highest_NQR_line_MHz": 43.8}, "Ta2": {"Vzz_1e21_V_per_m2": -5.84, "asymmetry": 0.98, "isotope": "181Ta", "quadrupole_coupling_size_MHz": 448, "highest_NQR_line_MHz": 86.0}, "V": {"Vzz_1e21_V_per_m2": -1.38, "asymmetry": 0.78, "Vzz_axis": "along c", "isotope": "51V", "quadrupole_coupling_size_MHz": 1.74, "highest_NQR_line_MHz": 0.349}, "W1": {"Vzz_1e21_V_per_m2": 4.42, "asymmetry": 0.82}, "W2": {"Vzz_1e21_V_per_m2": 3.86, "asymmetry": 0.43}}}, "ground_state": {"method": "r²SCAN", "program": "dft", "energy_above_hull_meV_per_atom": 83, "magnetic_order": "antiferromagnetic", "kind_of_order_is_decided_in_this_method": false}, "notes_on_the_results": {"notes": ["By Löwdin's projections, V's d orbitals hold 3.92 electrons, and dxy + dx²−y² − (dxz + dyz)/2 − dz² is −0.15, with z along the axis of Vzz. These counts move charge from anions to cations, so they compare only between sites with like neighbours, and to about 0.03 electron. A positive imbalance makes Vzz more positive, but uneven p orbitals, which aren't counted, often outweigh it.", "At Ta1, Ta2, W1 and W2, a coarser mesh of k-points may change the gradient by up to a quarter, or by 0.04 × 10²¹ V/m² where it is small.", "Where the asymmetry is near 1, Vzz's sign and axis say little.", "The remaining notes are on the crystal's structure and ground state.", "The magnetic order is undecided, since the lowest states are too close to rank with confidence. Only some starts reach its moments, and DFT often gives such a metal moments that the real one lacks, so this one's may not be real."]}, "run_times": {"this_property": ["r²SCAN single point with electric field gradients, 2 runs (16 atoms, spin-polarised): 2.0 min (360 k-points) and 4.7 min (768 k-points) on 16 vCPUs (AMD EPYC).", "r²SCAN single point (16 atoms, 480 k-points, spin-polarised): 3.2 min on 16 vCPUs (AMD EPYC).", "Together these used 2.6 vCPU-hours."]}}